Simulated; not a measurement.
{"formula": "NiPdIrO6", "space_group": "P-31c", "property": "Bader charges", "method": {"name": "r²SCAN+U (U = 2.4 eV on Ni), with Bader's analysis of the density", "program": "our DFT code", "known_error": "In our tests on over 100 crystals, our DFT code's and VASP's mean charges of an element differed by 0.01 e in the median, and by about 0.3 e at most, in perchlorates, where our DFT code's match a calculation with all the electrons."}, "notes": ["A Bader charge is not an oxidation state: in a salt it's usually smaller, and in an alloy it also counts how the atoms share the space.", "Our own script averages the atoms' charges, and gives any maximum of the density on a bond between two like atoms of a non-metal or metalloid to those atoms.", "The values leave out spin–orbit coupling.", "The remaining notes are on the crystal's structure and ground state.", "The magnetic orders were compared without spin–orbit coupling, which is strong on Ir, and can change which is lowest.", "r²SCAN+U can choose the wrong magnetic order, or give one to a crystal that really has none."], "caution": "The crystal's structure or ground state is in some doubt; see the notes after the results.", "values": {"mean_charges_e": {"Ni": 1.45, "Pd": 1.54, "Ir": 2.24, "O": -0.87}, "mean_basin_volumes_Å3": {"Ni": 9.1, "Pd": 10.6, "Ir": 10.6, "O": 10.9}}, "structure": {"cell": {"a": 5.051, "c": 8.657}, "sites": [["Ni", "2b", 0, 0, 0], ["Pd", "2c", "1/3", "2/3", 0.25], ["Ir", "2d", "2/3", "1/3", 0.25], ["O", "12i", 0.0091, 0.3529, 0.6274]], "relaxed_in": "r²SCAN+U (U = 2.4 eV on Ni)", "starting_structure": "a calculated one from the Alexandria database"}, "ground_state": {"method": "r²SCAN+U", "program": "our DFT code", "energy_above_hull_meV_per_atom": 85, "magnetic_order": "ferrimagnetic", "kind_of_order_is_decided_in_this_method": false}, "notes_on_the_results": {"notes": ["The remaining notes are on the crystal's structure and ground state.", "The magnetic order is undecided, since the lowest states are too close to rank with confidence.", "The gap depends on the order: in r²SCAN+U and on the same k-points, another state, with opposed spins and no net moment, has a gap that is 0.23 eV wider.", "The crystal has moments on Ir, which has no U, and in our tests on such compounds so narrow a gap in r²SCAN+U was typically a seventh of HSE06's."]}, "run_times": {"this_property": ["Our DFT code, r²SCAN+U single point with Bader charges (18 atoms, 320 k-points, spin-polarised): 16 s on 16 vCPUs (AMD EPYC)."]}}